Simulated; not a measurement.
{"series": "MoO2F2* → MoO2F* + F* on Mo(110)", "what_changes": "the layer that covers the face", "about": "These values are gathered from the members' own records, and the series may have further members that aren't given here. A pair of members is compared in the methods that have both. The methods disagree on it if two put it in opposite orders, each by more than any stated margin, and it's otherwise too close to tell if one is within that margin. Signs are counted likewise. A percentage is null where the mean size is within the margin. Agreement between methods doesn't show that they're right.", "quantities": [{"quantity": "the top above the free molecule, in eV", "methods_and_checks": ["Plane-wave PAW DFT. rev-vdW-DF2 made the structures and vibrations, from starts that learned potentials proposed, and r²SCAN+rVV10, optB88-vdW and RPBE are single points on those structures. optB88-vdW is close kin to rev-vdW-DF2, so their agreement shows little. RPBE has no dispersion, so it binds large fragments too weakly, to the slab and to each other. A star marks what is adsorbed. Energies are electronic, with no zero-point energy unless they say so. PET-MAD ran with D3 dispersion. A covered cell keeps its whole layer, and no barrier to getting through that is counted. Against 15 barriers of small molecules on Ru, Rh, Ir and NiAl, derived from measurements (three are those of functionals that match molecular beams, one of them RPBE), the mean absolute error was 0.41 eV (46% of the mean size) in rev-vdW-DF2, 0.50 (55%) in r²SCAN+rVV10, 0.35 (39%) in optB88-vdW and 0.16 (18%) in RPBE. On average rev-vdW-DF2 put the 7 from the gas 0.56 eV (77%) too low, the 5 splittings on the surface 0.29 eV (31%) too low and the 3 recombinations 0.28 eV (22%) too high. In rev-vdW-DF2, 29 differences between them of over 0.2 eV (0.87 on average) were 58% off, and 86% had the right sign. So rev-vdW-DF2 missed our pass mark (0.2 eV and 25%, with differences under 50% off and 85% right in sign). RPBE met it. Trends between faces are barely tested. No measured case had a halogen, a precursor or a large ligand, or was on Mo or a silicide. That check is of clean faces. Among spectators only two values were checked, water's binding among O on Ru and CO's barrier to burning among O on Rh (with 0.44 of a layer, against the measured 0.5), and the mean absolute error was 0.18 eV (20% of the mean size) in rev-vdW-DF2, 0.33 (37%) in r²SCAN+rVV10, 0.18 (21%) in optB88-vdW and 0.27 (30%) in RPBE. These are too few for a pass."], "members": [{"member": "none", "rev-vdW-DF2": -3.6, "r²SCAN+rVV10": -4.11, "optB88-vdW": -3.66, "RPBE": -2.03}, {"member": "C2H5*, 4 in the cell, or 3.6 a nm²", "note": "Its own record lists doubts.", "rev-vdW-DF2": -3.4, "r²SCAN+rVV10": -3.95, "optB88-vdW": -3.56, "RPBE": -1.52}, {"member": "CH3*, 8 in the cell, or 7.1 a nm²", "note": "Its own record lists doubts.", "rev-vdW-DF2": -2.02, "r²SCAN+rVV10": -2.66, "optB88-vdW": -2.06, "RPBE": 0.27}, {"member": "CO*, 12 in the cell, or 10.7 a nm²", "note": "Its own record lists doubts. ", "r²SCAN+rVV10": -1.66, "optB88-vdW": -0.86, "RPBE": 1.83}, {"member": "F*, 12 in the cell, or 10.7 a nm²", "note": "The Mo–F distance is already 2.71 Å in the minimum before this saddle, which is past what counts as a bond. Its own record lists doubts. ", "rev-vdW-DF2": -2.95, "r²SCAN+rVV10": -3.66, "optB88-vdW": -2.94}, {"member": "H*, 12 in the cell, or 10.7 a nm²", "note": "Its own record lists doubts.", "rev-vdW-DF2": -3.13, "r²SCAN+rVV10": -3.68, "optB88-vdW": -3.15, "RPBE": -1.4}, {"member": "NH*, 12 in the cell, or 10.7 a nm²", "note": "Its own record lists doubts. ", "rev-vdW-DF2": -1.77, "r²SCAN+rVV10": -2.22, "optB88-vdW": -1.85, "RPBE": 0.05}, {"member": "O*, 12 in the cell, or 10.7 a nm²", "note": "Its own record lists doubts. ", "r²SCAN+rVV10": -2.82, "optB88-vdW": -2.27, "RPBE": -0.43}, {"member": "Si*, 12 in the cell, or 10.7 a nm²", "note": "On the lowest proposed path DFT found no saddle, and its start relaxed straight to the products. Its own record lists doubts.", "r²SCAN+rVV10": -2.68, "optB88-vdW": -2.18, "RPBE": -1.17}, {"member": "Al*, 16 in the cell, or 14.3 a nm²", "note": "Its own record lists doubts.", "rev-vdW-DF2": -3.24, "r²SCAN+rVV10": -4.02, "optB88-vdW": -3.5, "RPBE": -1.81}, {"member": "Zn*, 16 in the cell, or 14.3 a nm²", "note": "Its own record lists doubts.", "rev-vdW-DF2": -0.55, "r²SCAN+rVV10": -1.07, "optB88-vdW": -0.69, "RPBE": 0.55}, {"member": "B*, 26 in the cell, or 23.2 a nm²", "note": "On the lowest proposed path DFT found no saddle, and its start relaxed straight to the products. Its own record lists doubts.", "r²SCAN+rVV10": -1.62, "optB88-vdW": -1.55, "RPBE": -0.25}]}]}